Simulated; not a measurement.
{"formula": "CoSe2", "space_group": "Pnnm", "property": "dilute substitutional solute", "of": {"solute": "Si"}, "method": {"name": "r²SCAN supercell, relaxed in a fixed cell and corrected for its strain", "program": "dft", "known_error": "In pure non-magnetic metals, plain r²SCAN missed 22 measured heats of solution by 0.13 eV on average and up to 0.5, 32 changes of volume by 0.6 Å³ and up to 3.8, with transition metals' the worst, and 18 bindings with a vacancy by 0.07 eV and up to 0.2, and all three heats at saturation were 0.3 to 0.7 eV too high; no compound was checked; no magnet was checked in this functional."}, "notes": ["One atom of Si took the place of one of Se or Co in a ferromagnetic supercell of 48 atoms that repeats every 9.7 Å, and the atoms were relaxed in the fixed cell. Each of two unlike sites was calculated.", "The remaining notes are on the crystal's structure and ground state.", "Without a U, r²SCAN can turn an insulating sulfide or selenide with moments into a metal, as r²SCAN did GaV₄S₈ in our tests, though most such metals had no gap in HSE06 either.", "r²SCAN can give a metal moments that are too large, or that the real one lacks, and can choose the wrong order."], "structure": {"cell": {"a": 4.859, "b": 5.875, "c": 3.659}, "sites": [["Co", "2a", 0, 0, 0], ["Se", "4g", 0.2055, 0.3749, 0]], "relaxed_in": "r²SCAN", "starting_structure": "a calculated one from the Materials Project"}, "values": {"replaces": "Se", "heat_of_solution_from_its_element_eV": 0.11, "chemical_potential_of_the_replaced_atom_for_that_heat_from_its_element_eV": -0.32, "heat_of_solution_at_saturation_eV": 1.02, "change_of_volume_Å3_per_solute_atom": -9.4}, "ground_state": {"method": "r²SCAN", "program": "dft", "energy_above_hull_meV_per_atom": 0, "magnetic_order": "ferromagnetic"}, "notes_on_the_results": {"notes": ["Its heat of solution on Se is 0.11 eV, counted from Si (space group Fd-3m). That is for the growth of the host that favours the solute most, with a chemical potential, counted from the element at 0 K, of −0.32 eV for Se, in equilibrium with solid Co₃Se₄ from the Materials Project. The heat would be 0.35 eV on Co, in the growth that favours each. So those differences needn't be site preferences. The Si prefers the site of Se to that of Co by 0.88 eV where the host is grown poorest in Se, and the site of Co to that of Se by 0.09 eV where it is poorest in Co. At saturation the heat on Se is 1.02 eV, with chemical potentials, counted from the elements at 0 K, of −0.90 eV for Si and −0.32 eV for Se, in equilibrium with solid Co₃Se₄ from the Materials Project and solid SiSe₂ from the Materials Project. The higher the heat at saturation, the less dissolves.", "With the Si on Se, relaxing moves the nearest atoms: 3 Co by 0.05 Å inwards on average; 1 Se by 0.07 Å inwards. The Si ends 0.03 Å off the site, and as nearest neighbours has 3 Co at 2.37 to 2.39 Å and 1 Se at 2.43 Å. By the cell's stress and the host's bulk modulus, each atom of Si would shrink the crystal by 9.4 Å³, or 54% of a mean atom's volume. For the fixed cell's strain, 0.02 eV has been taken off its energy there. The Si has next to no moment. It changes the crystal's net moment by −2.00 μB.", "On Co the Si would change the volume by +12.0 Å³, and has 6 Se at 2.49 Å.", "No site between the atoms was calculated. Each cell was relaxed again after the Si had been pushed 0.3 Å off its place, so that no symmetry could hold it. That gained no more than 0.02 eV. A lower form may still have been missed. Zero-point motion and the entropy of vibrations are left out."]}, "run_times": {"this_property": ["Choice of a supercell: 3 s on 16 vCPUs (AMD EPYC).", "r²SCAN single point, 5 runs (spin-polarised): from 16 s (6 atoms, 1,536 k-points) to 6.3 min (48 atoms, 192 k-points) on 16 vCPUs (AMD EPYC), summing to 9.9 min.", "r²SCAN relaxation in a fixed cell, 6 runs (48 atoms, 3×3×3 k-mesh, spin-polarised): from 55 s (4 steps) to 3.0 min (5 steps) on 16 vCPUs (AMD EPYC), summing to 11 min.", "Together these used 5.7 vCPU-hours.", "Its runs, timed or not, include those on the perfect crystal, but not any shared ones behind its elements' energies and its competing phases."]}}